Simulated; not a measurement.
{"property": "core-level binding energies and their shifts (XPS)", "surface": "bare Ge(100), with buckled dimers (p(2×2))", "species": "What this step leaves on the surface.", "step": "Dissociative adsorption, on bare Ge(100), with buckled dimers (p(2×2)): Hf(NEtMe)₄ dissociates at its bond to NEtMe", "equation": "Hf(NEtMe)₄ → Hf(NEtMe)₃* + NEtMe*", "notation": "A star marks what is bound to the surface. NEtMe is ethylmethylamido.", "molecules": ["Hf(NEtMe)₄, tetrakis(ethylmethylamido)hafnium (TEMAH)"], "structure_from": "r²SCAN+rVV10 in our DFT code relaxed it, after a search with a learned potential. In that functional the step's energy is -2.93 eV, where a negative one is downhill. That doesn't show that the step occurs, and the product may have lower forms.", "series": ["Core levels after a step on several surfaces: Hf(NEtMe)₄ dissociates at its bond to NEtMe, changing the surface", "Core levels after a step on bare Ge(100), with buckled dimers (p(2×2)): HfL₄ dissociates at its bond to L, changing the ligand L"], "slab": "The slab was cut from the bulk crystal, with 7 atomic layers and an H-capped back. The lowest 2 layers and their H are held. Here its cell has 56 Ge, 48 H, Hf, 12 C and 4 N in all, on 1.28 nm², which makes 0.78 of the added species per nm². The p(2×2) buckling stands in for the real face's closely related c(4×2).", "definition": "A binding energy is the energy that takes one electron out of that atom's core shell, with the other electrons relaxed and the nuclei held, as in the main line of an X-ray photoelectron spectrum (XPS). It counts from the clean face's vacuum level, with the substrate's own lines held where they are on the clean face, as spectra are aligned in practice. A measured spectrum counts from the sample's Fermi level, and so lies several eV lower, so it's the distances between the lines here, the substrate's included, that compare with one. A shift is this line less the other, so that a positive one is a higher binding energy. Its initial-state part is the change in the depth of the shell's Kohn–Sham level without a hole, and its final-state part is the rest, which is negative where the hole is better screened. Satellites, multiplets and vibrations are left out.", "method": "Plane-wave PAW DFT in VASP 6.6.1, in r²SCAN, HSE06 and PBEsol, all on that one structure, with a cutoff of 450 eV, real-space projectors, Gaussian smearing of 0.05 eV, a shifted 2×2 mesh, and the Coulomb kernel cut off across the vacuum. The PAW files are Ge_d, H, Hf_sv_GW, C and N_GW. Each energy is the difference of two self-consistent total energies, with and without the hole (ΔSCF). The hole is spherical and has no spin, and the rest of the core is frozen. The runs have no spin. The electron leaves the slab. Our own classical correction turns the thin slab, with a hole in every cell, into a thick solid with one hole. It treats the hole as a charge in a layered dielectric (after Komsa and Pasquarello, Phys. Rev. Lett. 110, 095505, 2013), whose permittivity is the slab's own answer to a field in r²SCAN. With a hole the bands' fillings are held, with few or no empty bands, so VASP's warnings of too few bands and of their order are expected. The energy is minimised until a step gains under 3 meV, or for at most 16 steps (twice, if those still gain over 30), in PBEsol from the ground state's orbitals, and then in each other functional from the last one's. That aims at the state which grows out of the ground state, though where the hole pulls an empty level down, electrons can drift into it. Ge's 3d shell is in the valence, so a hole in its 3p shell stands in for one in 3d. HSE06 took one point of that mesh, plus r²SCAN's change from there to the whole mesh. Charges are Bader's, from critic2, and count the hole's own. They're only a rough guide to a shift, since a hole makes its atom's basin swell, and the border between two atoms of one element moves easily. So a species' gain of Bader electrons overstates what the hole draws from the slab, most of all where its atom is bonded to the surface. A bond here is a distance within about 0.4 Å of the sum of two covalent radii.", "scale": "The calculation gives only differences, so each functional is made to match one measured line of each element, which no shift depends on: Hf 4f7/2 at 14.2 eV from the Fermi level in hafnium (as given by the X-Ray Data Booklet), with HSE06 made to match r²SCAN on HfCl4 gas instead; N 1s at 405.52 eV in NH3 gas (as given by Jana and Herbert, 2023); C 1s at 290.84 eV in CH4 gas (as given by Wang and Chong, 2025); Ge 3d5/2 at 36.85 eV in GeH4 gas (our estimate from the unresolved doublet's 36.9 eV in Perry and Jolly, 1973, on a later calibration). ", "known_errors": "Our lab check was on bare and ended faces of Si, Ge, diamond and SiC, small organic molecules on Si and Ge, and bare III–V faces. r²SCAN missed 31 measured shifts between two lines of one element in one sample by 0.12 eV on average, or 25% of their mean size (HSE06 by 0.12 eV and PBEsol by 0.14 eV), and by 0.6 at most, and had the right sign in 24 of the 25 of 0.2 eV or more. It missed 6 distances between lines of unlike elements by 0.17 eV on average, or 0.06% (HSE06 by 0.16 eV and PBEsol by 0.24 eV), and by 0.3 at most. In a change of those from one species or surface to another it missed by 0.23 eV, or 25% of the changes' mean size. That met our own marks. It had no case like this one, with such a species on this sort of substrate, so these values' errors may be larger. A transition metal's own line in a compound is less sure: r²SCAN missed 6 measured shifts of Ti, Cr, Fe and Co between gases by 0.45 eV on average, or 18% (HSE06 by 0.30 eV). The scale of Hf is set in a metallic crystal, and carries over to other materials less well. On such scales r²SCAN's binding energies of gases were off from measurements by -0.1 to +0.1 eV for Sn, -1.2 to -0.3 eV for Ti, -1.1 to -0.3 eV for Cr, +0.3 to +0.4 eV for Fe and +0.2 to +0.9 eV for Co (at most 0.3%), and no other element was tested. A distance between such a line and another element's has that error too, and shifts between like compounds should be surer. On the molecules by which we chose the PAW files, r²SCAN's shifts differed on average from those of all-electron PySCF, whose whole core relaxes, by 0.04 eV for Hf (2%; 3 molecules; 0.25 eV in the final-state part alone), 0.04 eV for N (1%; 8 molecules; 0.02 eV in the final-state part alone), 0.05 eV for C (1%; 10 molecules; 0.03 eV in the final-state part alone) and 0.04 eV for Ge (1%; 5 molecules; 0.10 eV in the final-state part alone). In tests on a few insulators and semiconductors, a line moved by 0.03 eV on average and 0.16 at most with the holes twice as far apart, at the same coverage (21 holes, in PBEsol); by 0.03 eV on average and 0.10 at most with a thicker slab (9 holes, in PBEsol); by 0.01 eV on average and 0.08 at most with a finer k-mesh (15 holes, in PBEsol); by 0.03 eV on average and 0.13 at most with a cutoff of 600 eV and exact projectors (9 holes, in r²SCAN). No shift of a surface species from a free molecule was checked against measurements, and such a one also has the error of the face's vacuum level. The lines are for this coverage, and include the field of the species in the other cells. In three PBEsol tests outside metals, a quarter of the coverage moved a line by 0.14 to 0.37 eV, or 14 to 27% of the species' change to the vacuum level. A line also depends on its structure: bonds 0.02 Å shorter moved one molecule's Hf 4f by 0.22 eV.", "not_calculated": "The lines of 2 further sorts of atom in or beside the species.", "substrate": {"about": "Its own lines are of a hole on one atom near the clean slab's middle, which is only 4 Å under its outermost atoms, moved by their initial-state shifts to the mean of that element's atoms there.", "binding_energy_eV": {"Ge 3d5/2": {"r²SCAN": 33.8, "HSE06": 33.82, "PBEsol": 33.82}}, "standard_deviation_of_those_atoms'_levels_in_r²SCAN_eV": {"Ge": 0.07}, "electronic_permittivity_in_the_slab's_middle_in_r²SCAN": 16.2, "change_of_the_vacuum_level_from_the_clean_face's_in_r²SCAN_eV": -1.43}, "lines": [{"line": "Hf 4f7/2", "atom": "Hf1", "which_is": "Hf in C9H24HfN3, bonded to 3 N, and to 2 Ge of the surface", "atoms_like_it_with_itself": 1, "bond_lengths_ang": {"N": [2.02, 2.3, 2.31], "surface Ge": [2.66, 2.88]}, "height_over_the_clean_face's_outermost_heavy_atom_ang": 1.3, "doubt": "Its energy was slow to settle, probably as electrons drifted into a level that the hole pulls down. So every functional's value may include some or all of that transfer, and a measured line may be split, or lie higher. ", "binding_energy_eV": {"r²SCAN": 20.73, "HSE06": 20.7, "PBEsol": 20.35}, "shifts": [{"from": "free Hf(NEtMe)4's Hf bonded to 4 N", "eV": {"r²SCAN": 0.59, "HSE06": 0.58, "PBEsol": 0.49}, "initial-state_part_in_r²SCAN_eV": 2.93, "final-state_part_in_r²SCAN_eV": -2.34}], "in_r²SCAN": {"bader_charge_without_and_with_the_hole_e": [2.06, 1.77], "species'_gain_of_bader_electrons_with_the_hole": 0.84, "correction_for_the_hole's_images_already_included_eV": 2.53}}, {"line": "N 1s", "atom": "N2", "which_is": "N in C9H24HfN3, bonded to 2 C and Hf, and to Ge of the surface", "atoms_like_it_with_itself": 2, "bond_lengths_ang": {"C": [1.48, 1.49], "Hf": [2.31], "surface Ge": [2.02]}, "height_over_the_clean_face's_outermost_heavy_atom_ang": 1.3, "binding_energy_eV": {"r²SCAN": 403.64, "HSE06": 403.68, "PBEsol": 403.71}, "shifts": [{"from": "free Hf(NEtMe)4's N bonded to 2 C and Hf", "eV": {"r²SCAN": 0.89, "HSE06": 0.86, "PBEsol": 0.77}, "initial-state_part_in_r²SCAN_eV": 2.8, "final-state_part_in_r²SCAN_eV": -1.91}], "in_r²SCAN": {"bader_charge_without_and_with_the_hole_e": [-1.28, -1.21], "species'_gain_of_bader_electrons_with_the_hole": 0.36, "range_of_the_like_atoms'_initial-state_shifts_from_this_one_eV": [0.0, 0.06], "correction_for_the_hole's_images_already_included_eV": 2.58}}, {"line": "C 1s", "atom": "C3", "which_is": "C in C9H24HfN3, bonded to 3 H and N", "atoms_like_it_with_itself": 3, "bond_lengths_ang": {"H": [1.09, 1.1, 1.1], "N": [1.48]}, "height_over_the_clean_face's_outermost_heavy_atom_ang": 2.0, "binding_energy_eV": {"r²SCAN": 290.55, "HSE06": 290.54, "PBEsol": 290.42}, "shifts": [{"from": "free Hf(NEtMe)4's C bonded to 3 H and N (the mean of 4 such atoms, at 290.79 eV in r²SCAN, which lie from 290.73 to 290.92)", "eV": {"r²SCAN": -0.23, "HSE06": -0.27, "PBEsol": -0.34}, "initial-state_part_in_r²SCAN_eV": 1.45, "final-state_part_in_r²SCAN_eV": -1.68}], "in_r²SCAN": {"bader_charge_without_and_with_the_hole_e": [0.28, -0.82], "species'_gain_of_bader_electrons_with_the_hole": 0.24, "range_of_the_like_atoms'_initial-state_shifts_from_this_one_eV": [-0.24, 0.01], "correction_for_the_hole's_images_already_included_eV": 2.69}}, {"line": "N 1s", "atom": "N4", "which_is": "N in C3H8N, bonded to 2 C, and to Ge of the surface", "atoms_like_it_with_itself": 1, "bond_lengths_ang": {"C": [1.44, 1.45], "surface Ge": [1.87]}, "height_over_the_clean_face's_outermost_heavy_atom_ang": 1.3, "binding_energy_eV": {"r²SCAN": 402.45, "HSE06": 402.4, "PBEsol": 402.56}, "shifts": [{"from": "free Hf(NEtMe)4's N bonded to 2 C and Hf", "eV": {"r²SCAN": -0.31, "HSE06": -0.41, "PBEsol": -0.38}, "initial-state_part_in_r²SCAN_eV": 1.3, "final-state_part_in_r²SCAN_eV": -1.61}], "in_r²SCAN": {"bader_charge_without_and_with_the_hole_e": [-1.31, -1.2], "species'_gain_of_bader_electrons_with_the_hole": 0.29, "correction_for_the_hole's_images_already_included_eV": 2.65}}, {"line": "N 1s", "atom": "N5", "which_is": "N in C9H24HfN3, bonded to 2 C and Hf", "atoms_like_it_with_itself": 1, "bond_lengths_ang": {"C": [1.45, 1.46], "Hf": [2.02]}, "height_over_the_clean_face's_outermost_heavy_atom_ang": 3.2, "binding_energy_eV": {"r²SCAN": 403.08, "HSE06": 403.08, "PBEsol": 403.18}, "shifts": [{"from": "free Hf(NEtMe)4's N bonded to 2 C and Hf", "eV": {"r²SCAN": 0.33, "HSE06": 0.27, "PBEsol": 0.24}, "initial-state_part_in_r²SCAN_eV": 1.87, "final-state_part_in_r²SCAN_eV": -1.54}], "in_r²SCAN": {"bader_charge_without_and_with_the_hole_e": [-1.26, -1.19], "species'_gain_of_bader_electrons_with_the_hole": 0.42, "correction_for_the_hole's_images_already_included_eV": 2.87}}, {"line": "C 1s", "atom": "C6", "which_is": "C in C9H24HfN3, bonded to 2 H, N and C", "atoms_like_it_with_itself": 3, "bond_lengths_ang": {"H": [1.09, 1.1], "N": [1.49], "C": [1.52]}, "height_over_the_clean_face's_outermost_heavy_atom_ang": 2.2, "binding_energy_eV": {"r²SCAN": 290.8, "HSE06": 290.79, "PBEsol": 290.7}, "shifts": [{"from": "free Hf(NEtMe)4's C bonded to 2 H, N and C", "eV": {"r²SCAN": -0.02, "HSE06": -0.07, "PBEsol": -0.13}, "initial-state_part_in_r²SCAN_eV": 1.65, "final-state_part_in_r²SCAN_eV": -1.67}], "in_r²SCAN": {"bader_charge_without_and_with_the_hole_e": [0.33, -0.77], "species'_gain_of_bader_electrons_with_the_hole": 0.26, "range_of_the_like_atoms'_initial-state_shifts_from_this_one_eV": [-0.07, 0.16], "correction_for_the_hole's_images_already_included_eV": 2.73}}, {"line": "C 1s", "atom": "C7", "which_is": "C in C9H24HfN3, bonded to 3 H and C", "atoms_like_it_with_itself": 2, "bond_lengths_ang": {"H": [1.09, 1.09, 1.09], "C": [1.51]}, "height_over_the_clean_face's_outermost_heavy_atom_ang": 1.4, "binding_energy_eV": {"r²SCAN": 289.59, "HSE06": 289.56, "PBEsol": 289.47}, "shifts": [{"from": "free Hf(NEtMe)4's C bonded to 3 H and C", "eV": {"r²SCAN": -0.52, "HSE06": -0.56, "PBEsol": -0.64}, "initial-state_part_in_r²SCAN_eV": 1.25, "final-state_part_in_r²SCAN_eV": -1.77}], "in_r²SCAN": {"bader_charge_without_and_with_the_hole_e": [0.03, -1.15], "species'_gain_of_bader_electrons_with_the_hole": 0.15, "range_of_the_like_atoms'_initial-state_shifts_from_this_one_eV": [0.0, 0.1], "correction_for_the_hole's_images_already_included_eV": 2.64}}, {"line": "C 1s", "atom": "C8", "which_is": "C in C9H24HfN3, bonded to 3 H and C", "atoms_like_it_with_itself": 1, "bond_lengths_ang": {"H": [1.09, 1.09, 1.1], "C": [1.52]}, "height_over_the_clean_face's_outermost_heavy_atom_ang": 3.9, "binding_energy_eV": {"r²SCAN": 290.48, "HSE06": 290.44, "PBEsol": 290.37}, "shifts": [{"from": "free Hf(NEtMe)4's C bonded to 3 H and C", "eV": {"r²SCAN": 0.38, "HSE06": 0.33, "PBEsol": 0.26}, "initial-state_part_in_r²SCAN_eV": 1.85, "final-state_part_in_r²SCAN_eV": -1.47}], "in_r²SCAN": {"bader_charge_without_and_with_the_hole_e": [0.03, -1.12], "species'_gain_of_bader_electrons_with_the_hole": 0.34, "correction_for_the_hole's_images_already_included_eV": 3.04}}, {"line": "C 1s", "atom": "C9", "which_is": "C in C3H8N, bonded to 3 H and N", "atoms_like_it_with_itself": 1, "bond_lengths_ang": {"H": [1.09, 1.1, 1.1], "N": [1.44]}, "height_over_the_clean_face's_outermost_heavy_atom_ang": 1.5, "binding_energy_eV": {"r²SCAN": 290.16, "HSE06": 290.13, "PBEsol": 290.06}, "shifts": [{"from": "free Hf(NEtMe)4's C bonded to 3 H and N (the mean of 4 such atoms, at 290.79 eV in r²SCAN, which lie from 290.73 to 290.92)", "eV": {"r²SCAN": -0.62, "HSE06": -0.69, "PBEsol": -0.7}, "initial-state_part_in_r²SCAN_eV": 0.89, "final-state_part_in_r²SCAN_eV": -1.51}], "in_r²SCAN": {"bader_charge_without_and_with_the_hole_e": [0.41, -0.73], "species'_gain_of_bader_electrons_with_the_hole": 0.18, "correction_for_the_hole's_images_already_included_eV": 2.67}}, {"line": "Ge 3d5/2", "atom": "Ge10", "which_is": "surface Ge bonded to 3 Ge, and to N of the species", "atoms_like_it_with_itself": 3, "bond_lengths_ang": {"Ge": [2.45, 2.47, 2.55], "species N": [2.02]}, "height_over_the_clean_face's_outermost_heavy_atom_ang": -0.6, "binding_energy_eV": {"r²SCAN": 34.09, "HSE06": 34.16, "PBEsol": 34.07}, "shifts": [{"from": "the substrate's own line", "eV": {"r²SCAN": 0.3, "HSE06": 0.34, "PBEsol": 0.25}, "initial-state_part_in_r²SCAN_eV": 0.19, "final-state_part_in_r²SCAN_eV": 0.11}], "in_r²SCAN": {"bader_charge_without_and_with_the_hole_e": [0.24, 0.04], "range_of_the_like_atoms'_initial-state_shifts_from_this_one_eV": [-0.33, 0.05], "correction_for_the_hole's_images_already_included_eV": 2.45}}, {"line": "Ge 3d5/2", "atom": "Ge11", "which_is": "surface Ge bonded to 3 Ge, and to Hf of the species", "atoms_like_it_with_itself": 2, "bond_lengths_ang": {"Ge": [2.48, 2.5, 2.55], "species Hf": [2.88]}, "height_over_the_clean_face's_outermost_heavy_atom_ang": -0.2, "binding_energy_eV": {"r²SCAN": 33.38, "HSE06": 33.45, "PBEsol": 33.43}, "shifts": [{"from": "the substrate's own line", "eV": {"r²SCAN": -0.42, "HSE06": -0.37, "PBEsol": -0.39}, "initial-state_part_in_r²SCAN_eV": -0.38, "final-state_part_in_r²SCAN_eV": -0.04}], "in_r²SCAN": {"bader_charge_without_and_with_the_hole_e": [-0.29, -0.54], "range_of_the_like_atoms'_initial-state_shifts_from_this_one_eV": [0.0, 0.12], "correction_for_the_hole's_images_already_included_eV": 2.42}}], "agreement_of_the_functionals": {"shifts_whose_sign_they_agree_on": 10, "shifts_whose_sign_they_disagree_on": 0, "other_shifts_within_0.1_eV_of_zero_in_one_or_more": 1, "their_mean_span": "0.10 eV, or 24% of the shifts' mean size"}, "clean_face's_top_atoms'_binding_energies_in_r²SCAN_eV": ["Ge bonded to 3 Ge, 0.0 Å deep: 33.29", "Ge bonded to 4 Ge, 1.6 Å deep: 33.65", "Ge bonded to 3 Ge, 0.8 Å deep: 33.86"], "structure": {"about": "In Å, with z along the outward normal. The atoms with lines are numbered, and the rest of the species and the slab's nearest atoms follow.", "cell_ang": [[11.313, 0.0, 0.0], [0.0, 11.313, 0.0], [0.0, 0.0, 25.0]], "atoms": ["Hf1 0.00 0.00 0.00", "N2 -0.28 -2.29 0.08", "C3 -1.47 -2.82 0.78", "N4 5.61 2.81 0.04", "N5 0.57 0.04 1.93", "C6 0.27 2.99 0.94", "C7 2.25 -2.71 0.12", "C8 -1.79 0.13 2.67", "C9 5.83 1.40 0.27", "Ge10 -0.70 -2.30 -1.89", "Ge11 -2.41 -0.44 -1.51", "C 0.10 4.50 0.89", "N -0.56 2.23 -0.04", "C -1.94 2.73 -0.02", "H 0.21 4.88 -0.13", "H -0.87 4.82 1.27", "H 0.88 4.96 1.50", "H 0.02 2.62 1.95", "H 1.32 2.72 0.77", "H -2.59 2.10 -0.62", "H -2.33 2.71 1.01", "H -2.01 3.76 -0.38", "C 4.24 3.29 2.09", "C 5.46 3.62 1.23", "H 4.28 2.26 2.44", "H 3.33 3.42 1.50", "H 4.19 3.95 2.96", "H 5.42 4.67 0.92", "H 6.37 3.52 1.84", "H 6.62 1.27 1.02", "H 6.18 0.92 -0.65", "H 4.95 0.85 0.62", "C -0.35 -0.18 3.04", "C 1.94 0.20 2.40", "H -2.11 -0.38 1.75", "H -1.93 1.20 2.51", "H -2.48 -0.19 3.45", "H -0.06 0.47 3.88", "H -0.26 -1.21 3.42", "H 2.61 0.39 1.56", "H 2.29 -0.69 2.93", "H 2.01 1.05 3.09", "C 0.86 -3.12 0.56", "H 2.96 -3.42 0.55", "H 2.51 -1.71 0.46", "H 2.37 -2.75 -0.96", "H 0.81 -3.10 1.66", "H 0.68 -4.16 0.25", "H -1.37 -2.67 1.86", "H -1.58 -3.90 0.60", "H -2.38 -2.33 0.44", "Ge 4.92 3.40 -1.59", "Ge 0.25 2.28 -1.91", "Ge 1.20 -1.28 -3.04", "Ge -1.76 -4.31 -2.87", "Ge -1.58 1.25 -3.13", "Ge -4.27 -1.45 -2.83", "Ge 2.12 0.49 -1.53", "Ge -3.46 -5.30 -1.31", "Ge 1.45 4.26 -2.84", "Ge 4.04 -4.47 -2.87", "Ge 3.11 -6.11 -1.19", "Ge 3.97 1.51 -2.86", "Ge 2.69 -2.87 -4.22", "Ge -2.98 -2.86 -4.44", "Ge 6.83 4.33 -2.88", "Ge -0.17 -0.03 -4.61"]}, "run_times": ["the ground state of a slab in VASP, in PBEsol and then r²SCAN, with its answer to a field (121 atoms): 3,987 s on 16 vCPUs (Intel Xeon).", "the ground state of a slab in VASP, in PBEsol and then r²SCAN and then HSE06 (121 atoms): 4,661 s on 16 vCPUs (AMD EPYC).", "a core hole of a slab in VASP, in PBEsol and then r²SCAN, 11 runs (121 atoms): 800 to 2,221 s each on 16 vCPUs (AMD EPYC, Intel Xeon).", "a core hole of a slab in VASP, in PBEsol and then r²SCAN and then HSE06, 11 runs (121 atoms): 1,623 to 4,188 s each on 16 vCPUs (AMD EPYC, Intel Xeon)."]}